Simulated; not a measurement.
{"formula": "Sr6(BP4O16)(PO4)", "space_group": "I-4c2", "property": "piezoelectric response", "method": {"name": "r²SCAN, from the Berry phases and stresses of strained cells, the Born charges and the vibrations at Γ, at 0 K", "program": "dft", "known_error": "In our tests of r²SCAN on three crystals like wurtzite, d₃₃ was 2 to 20% from the measured one, and a soft crystal's coefficients, or those whose electrons' and atoms' parts largely cancel, can be much further off."}, "notes": ["The coefficients are the independent ones of one domain, in Voigt's notation, with x along a and y in the plane of a and b. e is for a held strain, and d for a free crystal. Both change sign in the inverted crystal.", "The remaining notes are on the crystal's structure and ground state.", "The gap in r²SCAN is typically 20 to 30% too narrow, by our tests."], "caution": "Some of these results are doubtful; see the notes after them.", "values": {"largest_longitudinal_e_C_per_m2": 0.4, "largest_longitudinal_d_pC_per_N": 5.3, "largest_shear_d_pC_per_N": 14.6, "size_of_hydrostatic_d_pC_per_N": 0.0, "largest_longitudinal_g_mV_m_per_N": 54.8, "largest_thickness_coupling_k2_percent": null, "largest_shear_thickness_coupling_k2_percent": null, "largest_clamped_film_e31f_C_per_m2": 0.63, "largest_harvesting_figure_GPa": null, "e_C_per_m2": {"e15": 0.55, "e31": -0.06}, "d_pC_per_N": {"d15": 14.6, "d31": -0.9}, "elastic_constants_GPa": {"C11": 118, "C12": 48.0, "C13": 49.1, "C33": 148, "C44": 37.9, "C66": 29.3}}, "structure": {"cell": {"a": 9.775, "c": 19.066}, "sites": [["Sr", "8e", 0.2209, 0.2209, 0.25], ["Sr", "16i", 0.0067, 0.3002, 0.0852], ["B", "4b", 0, 0, 0], ["P", "4c", 0, 0.5, 0.25], ["P", "16i", 0.0231, 0.2051, 0.9014], ["O", "16i", 0.0113, 0.3352, 0.4436], ["O", "16i", 0.0295, 0.3705, 0.7059], ["O", "16i", 0.0783, 0.0987, 0.9594], ["O", "16i", 0.0975, 0.1427, 0.3637], ["O", "16i", 0.1495, 0.2285, 0.8571]], "relaxed_in": "r²SCAN", "starting_structure": "a measured one from the Crystallography Open Database"}, "ground_state": {"method": "r²SCAN", "program": "dft", "energy_above_hull_meV_per_atom": 7, "magnetic_order": "none"}, "notes_on_the_results": {"notes": ["The longitudinal e is largest in size along (x, y, z) = (0.82, 0.00, 0.58), at +0.40 C/m². Of that, +0.04 comes from the electrons with the atoms held, and +0.36 from the atoms' shifts, to which the vibration at 41 cm⁻¹ (46% Sr and 44% O, by kinetic energy) gives +0.27.", "The coupling k² of a plate's longitudinal thickness vibration is too unsure to count as a result, since a strain or a vibration is so soft that a small error in its stiffness would change it by more than a quarter. A shear thickness vibration's k² is too unsure to count as a result, since a small error in the forces would change it by more than a quarter.", "In a film that its substrate holds in the plane, the transverse coefficient e₃₁,f, which is the charge on its faces for a stretch in the plane, is up to 0.63 C/m² in size, with the film's normal along (x, y, z) = (0.84, 0.00, 0.55). With that normal, e₃₁,f is −0.63 C/m² for a stretch along (x, y, z) = (−0.55, 0.00, 0.84), against −0.12 for one across that. Of the −0.63, −0.04 comes from the electrons with the atoms held, and −0.59 from the atoms' shifts, to which the vibration at 41 cm⁻¹ (46% Sr and 44% O, by kinetic energy) gives −0.40. Its square over the permittivity is too unsure to count as a result, since a small error in the forces would change that by more than a quarter.", "In size, the largest longitudinal d is 5.3 pC/N, along (x, y, z) = (0.82, 0.00, 0.58). The largest voltage coefficient g of a plate with electrodes on its faces, which is d over the free crystal's permittivity, both along its normal, is 54.8 mV m/N, along (x, y, z) = (0.75, 0.00, 0.66). The largest shear coefficient of any cut is 14.6 pC/N in size, with the field along a, and the shear in a plane that contains the field. The crystal isn't polar, so an equal pressure on all sides gives no polarisation.", "Those oversensitive figures came out as follows: the longitudinal k² 1.4%, the shear k² 6.9% and e₃₁,f²/ε 4.1 GPa."]}, "run_times": {"this_property": ["r²SCAN DFPT Γ-point phonons, permittivity and Born charges with their ground state (64 atoms, 16 k-points, further k-points of its own for the field's response): 4.5 min on 16 vCPUs (AMD EPYC).", "r²SCAN single point with Berry-phase polarisation, 5 runs (64 atoms, 3×3×3 k-mesh): 19 to 28 s each on 16 vCPUs (AMD EPYC), summing to 2.0 min.", "Together these used 1.7 vCPU-hours."]}}